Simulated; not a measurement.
{"material": "P6₃/mmc Sr(0001) on Fm-3m VN(100)", "family": "joints between two conductors", "design": {"substrate": "VN", "film": "Sr", "fit": 1}, "method": "One abrupt interface between two stoichiometric slabs in vacuum, at 0 K, with the film strained to the substrate. Indices are on the axes of each space group's standard setting. Each crystal was relaxed beforehand in r²SCAN+rVV10 in VASP. The learned potential PET-MAD ranked its faces and endings, and with D3 chose the arrangement, and but for magnetic metals and some other magnets set the film's thinning and inner displacements and each slab's far face, which DFT holds as they are. r²SCAN+rVV10 in our DFT code (PAW, 480 eV, dipole correction) relaxed up to 6 Å on each side of the interface, and the same atoms of each slab alone, for up to three pairs of endings. The values are those of the pair with the highest work of separation less the cost of its two cuts, which is the potential's less what the bare slabs gain in DFT.", "check_against_measurements": {"summary": "The works were compared with published values for 30 pairs. The 6 pairs of solid elements, whose values rest on estimated surface energies, were 0.27 J/m² off (root mean square), but the 24 of a metal on a carbide, nitride or boride, mostly measured as liquid drops and then raised by 28% (the median by which the solid metals' calculated surface energies exceed their liquids' measured surface tensions), were 1.3 J/m² too high on average, and their differences hardly beat predicting none (1.15 against 1.26 J/m²). The work functions of 41 faces, nearly all of elements, were 0.31 eV off, and 0.11 eV too low on average. Works between other compounds, and the distance, are unchecked. About a fifth of the library was added after this comparison: most of its magnets, ordered alloys and semimetals, every crystal of over 24 atoms, and those with Pr, Nd or a noble gas.", "properties": {"work of separation": {"bar": "missed, with an error in a change of 1.18 J/m², against a bar of 0.45 and 1.44 for predicting no change", "least_change_taken_as_resolved": "1.45 J/m²"}, "contact potential": {"bar": "missed, with an error in a change of 0.41 eV, against a bar of 0.30 and 0.82 for predicting no change", "least_change_taken_as_resolved": "0.45 eV"}}}, "warnings": ["VN is taken to have no magnetic order, and so has no spin here, whether or not r²SCAN would give it a moment.", "Nothing tests how far the two crystals would react in time, or whether this interface could be grown. Other faces, endings or oxygen contents can give very different values."], "substrate": {"formula": "VN", "space_group": "Fm-3m", "lattice_lengths_A": [4.099, 4.099, 4.099], "face": "(100)", "cells_in_the_ending": 1, "outer_planes_before_relaxing": "VN, VN at 2.0 Å", "on_the_relaxed_bare_face": "each element's outermost atom lies at a depth of 0.0 Å for N and 0.3 Å for V", "bare_work_function_eV": 3.74}, "film": {"formula": "Sr", "space_group": "P6_3/mmc", "lattice_lengths_A": [4.275, 4.275, 7.102], "face": "(0001)", "cells_in_the_ending": 1, "outer_planes_before_relaxing": "Sr, Sr at 3.6 Å", "note": "The lattice lengths are the unstrained crystal's, and the bare levels the strained film's.", "bare_work_function_eV": 2.91}, "fit": "5 cells of Sr(0001) on 9 of VN(100), with [11-20] along [001], in 75.6 Å² and 128 atoms; the film is strained by −0.4% and −4.1% in the plane and +0.3% along its normal", "values": {"work_of_separation_J_per_m2": 1.47, "shortest_distance_across_A": 2.55, "contact_potential_eV": -0.84}, "standard_errors": {}, "definitions": {"work_of_separation_J_per_m2": "The energy to part the interface into two relaxed slabs, with the film still strained.", "shortest_distance_across_A": "The shortest distance between an atom of the substrate and one of the film.", "contact_potential_eV": "The film's work function less the substrate's, on the bare faces that join."}, "search": ["the learned potential PET-MAD, with D3's dispersion, relaxed 32 placings, and has a work of separation of 1.37 J/m² for this one", "VN ends, before relaxing and in one cell of its face, in VN, VN at 2.0 Å", "Sr ends, before relaxing and in one cell of its face, in Sr, Sr at 3.6 Å"], "other_endings": [], "bonding": "shortest distance across 2.55 Å (Sr–N, the film's atom first); contacts within 1.17 times their covalent radii and 0.7 Å of both atoms' shortest: Sr–N 9.3 per nm² at 2.55–3.00 Å, Sr–V 6.6 per nm² at 3.00–3.31 Å", "structure": {"cell_A": [[2.899, 2.899, 0.0], [-14.494, 11.595, 0.0], [0.0, 0.0, 38.4]], "symbols": "V N V N V N V N V N V N V N V N V N V N V N V N V N V N V N V N V N V N V N V N V N V N V N V N V N V N V N V N V N V N V N V N V N V N V N V N V N V N V N V N V N V N V N V N V N V N V N V N V N V N V N V N V N V N Sr Sr Sr Sr Sr Sr Sr Sr Sr Sr Sr Sr Sr Sr Sr Sr Sr Sr Sr Sr", "substrate_atoms": 108, "positions_from_the_learned_potential_A": [[-10.15, 13.05, 7.7], [-14.49, 11.6, 7.45], [-11.59, 11.59, 9.5], [-10.14, 13.04, 9.62], [-10.15, 13.04, 11.65], [-11.6, 11.6, 11.65], [-11.52, 11.29, 13.57], [-10.12, 12.9, 13.7], [-10.13, 12.87, 15.85], [-11.53, 11.42, 15.69], [-11.5, 11.46, 17.65], [-10.13, 12.99, 17.92], [-7.25, 10.15, 7.7], [-8.69, 11.6, 7.45], [-8.69, 8.69, 9.5], [-7.24, 10.14, 9.62], [-7.25, 10.15, 11.65], [-8.7, 8.7, 11.65], [-8.63, 8.47, 13.58], [-7.18, 10.01, 13.71], [-7.24, 10.02, 15.86], [-8.65, 8.57, 15.71], [-8.53, 8.48, 17.64], [-7.14, 10.02, 17.96], [-10.15, 10.15, 7.7], [-11.59, 11.6, 7.45], [-8.69, 11.59, 9.5], [-10.14, 10.14, 9.62], [-10.15, 10.15, 11.65], [-8.7, 11.6, 11.65], [-8.52, 11.55, 13.58], [-9.98, 10.05, 13.72], [-10.0, 10.11, 15.89], [-8.58, 11.53, 15.71], [-8.74, 11.56, 17.66], [-10.05, 10.0, 17.92], [-4.35, 7.25, 7.7], [-5.79, 8.7, 7.45], [-5.8, 5.79, 9.5], [-4.34, 7.24, 9.62], [-4.35, 7.25, 11.65], [-5.8, 5.8, 11.65], [-5.75, 5.61, 13.58], [-4.26, 7.11, 13.72], [-4.29, 7.08, 15.87], [-5.74, 5.67, 15.72], [-5.81, 5.78, 17.65], [-4.28, 7.16, 17.97], [-7.25, 7.25, 7.7], [-8.69, 8.7, 7.45], [-5.8, 8.69, 9.5], [-7.24, 7.24, 9.62], [-7.25, 7.25, 11.65], [-5.8, 8.7, 11.65], [-5.56, 8.65, 13.57], [-7.09, 7.19, 13.72], [-7.11, 7.21, 15.82], [-5.67, 8.64, 15.65], [-5.68, 8.61, 17.54], [-7.14, 7.16, 17.99], [-1.45, 4.35, 7.7], [-2.89, 5.8, 7.45], [-2.9, 2.9, 9.5], [-1.45, 4.35, 9.62], [-1.45, 4.35, 11.65], [-2.9, 2.9, 11.65], [-2.91, 2.75, 13.58], [-1.38, 4.2, 13.72], [-1.44, 4.2, 15.86], [-2.88, 2.79, 15.71], [-2.84, 2.82, 17.66], [-1.31, 4.18, 17.93], [-4.35, 4.35, 7.7], [-5.79, 5.8, 7.45], [-2.9, 5.79, 9.5], [-4.34, 4.35, 9.62], [-4.35, 4.35, 11.65], [-2.9, 5.8, 11.65], [-2.67, 5.75, 13.58], [-4.21, 4.31, 13.73], [-4.2, 4.34, 15.9], [-2.77, 5.74, 15.72], [-2.74, 5.58, 17.68], [-4.29, 4.26, 17.94], [1.45, 1.45, 7.7], [0.0, 2.9, 7.45], [-11.59, 14.49, 9.5], [-13.04, 13.04, 9.62], [-13.04, 13.04, 11.65], [0.0, 0.0, 11.65], [-11.65, 14.36, 13.59], [-12.97, 12.87, 13.7], [-12.89, 12.92, 15.81], [-11.52, 14.42, 15.67], [-14.48, 11.6, 17.56], [-12.93, 12.94, 17.94], [-1.45, 1.45, 7.7], [-2.89, 2.9, 7.45], [0.0, 2.9, 9.5], [-1.45, 1.45, 9.62], [-1.45, 1.45, 11.65], [0.0, 2.9, 11.65], [0.23, 2.82, 13.57], [-1.36, 1.43, 13.71], [-1.37, 1.47, 15.83], [0.13, 2.83, 15.67], [0.21, 2.72, 17.56], [-1.35, 1.38, 17.95], [-2.43, 4.99, 30.95], [-4.81, 4.47, 27.49], [-2.38, 4.94, 24.0], [-4.74, 4.44, 20.46], [1.63, 3.83, 30.95], [-0.76, 3.31, 27.49], [1.68, 3.77, 23.95], [-0.82, 3.34, 20.37], [-11.7, 11.37, 30.95], [-11.19, 13.75, 27.49], [-11.66, 11.31, 23.98], [-11.0, 13.52, 20.37], [-7.65, 10.21, 30.95], [-10.03, 9.69, 27.49], [-7.59, 10.15, 24.01], [-9.9, 9.6, 20.45], [-6.49, 6.15, 30.95], [-5.97, 8.53, 27.49], [-6.45, 6.11, 24.0], [-5.9, 8.44, 20.42]], "relaxed_positions_A": [[-10.15, 13.05, 7.7], [-14.49, 11.6, 7.45], [-11.59, 11.59, 9.5], [-10.14, 13.04, 9.62], [-10.15, 13.04, 11.65], [-11.6, 11.6, 11.65], [-11.48, 11.58, 13.6], [-10.15, 13.09, 13.7], [-10.1, 13.01, 15.81], [-11.59, 11.6, 15.74], [-11.57, 11.54, 17.65], [-10.2, 13.08, 17.92], [-7.25, 10.15, 7.7], [-8.69, 11.6, 7.45], [-8.69, 8.69, 9.5], [-7.24, 10.14, 9.62], [-7.25, 10.15, 11.65], [-8.7, 8.7, 11.65], [-8.68, 8.55, 13.61], [-7.29, 10.13, 13.7], [-7.24, 10.18, 15.8], [-8.68, 8.71, 15.74], [-8.62, 8.6, 17.65], [-7.23, 10.14, 17.99], [-10.15, 10.15, 7.7], [-11.59, 11.6, 7.45], [-8.69, 11.59, 9.5], [-10.14, 10.14, 9.62], [-10.15, 10.15, 11.65], [-8.7, 11.6, 11.65], [-8.8, 11.6, 13.61], [-10.13, 10.07, 13.71], [-10.19, 10.11, 15.82], [-8.71, 11.55, 15.73], [-8.75, 11.62, 17.64], [-10.13, 10.09, 17.93], [-4.35, 7.25, 7.7], [-5.79, 8.7, 7.45], [-5.8, 5.79, 9.5], [-4.34, 7.24, 9.62], [-4.35, 7.25, 11.65], [-5.8, 5.8, 11.65], [-5.92, 5.82, 13.6], [-4.36, 7.21, 13.7], [-4.32, 7.27, 15.8], [-5.78, 5.81, 15.75], [-5.9, 5.87, 17.66], [-4.35, 7.27, 17.98], [-7.25, 7.25, 7.7], [-8.69, 8.7, 7.45], [-5.8, 8.69, 9.5], [-7.24, 7.24, 9.62], [-7.25, 7.25, 11.65], [-5.8, 8.7, 11.65], [-5.73, 8.78, 13.61], [-7.2, 7.29, 13.74], [-7.29, 7.2, 15.85], [-5.83, 8.66, 15.67], [-5.66, 8.85, 17.56], [-7.16, 7.34, 17.99], [-1.45, 4.35, 7.7], [-2.89, 5.8, 7.45], [-2.9, 2.9, 9.5], [-1.45, 4.35, 9.62], [-1.45, 4.35, 11.65], [-2.9, 2.9, 11.65], [-2.9, 3.11, 13.6], [-1.35, 4.37, 13.7], [-1.46, 4.4, 15.78], [-2.88, 2.92, 15.72], [-2.96, 2.91, 17.63], [-1.41, 4.29, 17.92], [-4.35, 4.35, 7.7], [-5.79, 5.8, 7.45], [-2.9, 5.79, 9.5], [-4.34, 4.35, 9.62], [-4.35, 4.35, 11.65], [-2.9, 5.8, 11.65], [-2.92, 5.64, 13.61], [-4.47, 4.35, 13.71], [-4.4, 4.3, 15.81], [-2.96, 5.78, 15.72], [-2.87, 5.73, 17.63], [-4.4, 4.36, 17.93], [1.45, 1.45, 7.7], [0.0, 2.9, 7.45], [-11.59, 14.49, 9.5], [-13.04, 13.04, 9.62], [-13.04, 13.04, 11.65], [0.0, 0.0, 11.65], [-11.74, 14.51, 13.61], [-13.03, 12.96, 13.7], [-13.0, 13.04, 15.77], [-11.56, 14.5, 15.68], [-14.59, 11.72, 17.56], [-12.99, 13.05, 17.97], [-1.45, 1.45, 7.7], [-2.89, 2.9, 7.45], [0.0, 2.9, 9.5], [-1.45, 1.45, 9.62], [-1.45, 1.45, 11.65], [0.0, 2.9, 11.65], [0.18, 2.91, 13.61], [-1.44, 1.56, 13.7], [-1.47, 1.48, 15.76], [-0.01, 2.92, 15.67], [0.16, 2.87, 17.55], [-1.44, 1.54, 17.97], [-2.57, 4.75, 30.9], [-4.95, 4.24, 27.45], [-2.56, 4.72, 23.94], [-4.94, 4.32, 20.42], [1.49, 3.59, 30.9], [-0.89, 3.08, 27.45], [1.5, 3.56, 23.89], [-1.06, 3.16, 20.3], [-11.84, 11.13, 30.9], [-11.33, 13.51, 27.45], [-11.81, 11.11, 23.94], [-11.17, 13.45, 20.32], [-7.78, 9.97, 30.9], [-10.17, 9.45, 27.45], [-7.74, 9.96, 23.96], [-10.1, 9.53, 20.42], [-6.62, 5.91, 30.9], [-6.11, 8.29, 27.45], [-6.66, 5.85, 23.95], [-6.32, 8.09, 20.38]], "largest_force_eV_per_A": 0.074}, "run_times": ["structure search with the learned potential PET-MAD and D3 (128 atoms): 227 s on 16 vCPUs (Intel Xeon).", "r²SCAN+rVV10 relaxation of a slab in our DFT code, 4 runs (108 to 128 atoms): 236 to 2,739 s each on 16 vCPUs (Intel Xeon).", "r²SCAN+rVV10 single point of a slab in our DFT code, 2 runs (108 to 128 atoms): 232 to 265 s each on 16 vCPUs (Intel Xeon).", "r²SCAN+rVV10 relaxation of a slab in our DFT code (20 atoms): 53 s on 16 vCPUs (Intel Xeon).", "r²SCAN+rVV10 single point of a slab in our DFT code (20 atoms): 104 s on 16 vCPUs (Intel Xeon)."]}